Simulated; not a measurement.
{"formula": "BaCu2GeS4", "space_group": "P3_121", "property": "relaxed structure and ground state", "method": {"name": "r²SCAN", "program": "dft", "in_general": "The crystal is relaxed with density functional theory in a plane-wave PAW code, using r²SCAN, a meta-GGA functional, with spin. DFT starts from a learned potential's guess (PET-MAD or PET-OMat) where that lies near the starting structure, and from the starting structure too where the guess goes far. A few collinear magnetic orders are tried wherever a moment survives, and the relaxation keeps the starting symmetry unless such an order lowers it. All this is at 0 K, for perfectly ordered crystals, without zero-point energy, spin–orbit coupling, a Hubbard U or long-range dispersion forces."}, "values": {"volume_Å3_per_atom": 21.63, "density_g_per_cm3": 4.47, "formation_energy_eV_per_atom": -0.968, "cohesive_energy_eV_per_atom": 4.16, "band_gap_eV": 1.46, "least_direct_gap_eV": 1.46, "magnetic_order": "none"}, "structure": {"cell": {"a": 6.229, "c": 15.446}, "sites": [["Ba", "3a", 0.4318, 0, "1/3"], ["Cu", "6c", 0.0684, 0.4218, 0.4221], ["Ge", "3b", 0.2886, 0, "5/6"], ["S", "6c", 0.0461, 0.5306, 0.0528], ["S", "6c", 0.0944, 0.7632, 0.498]], "relaxed_in": "r²SCAN", "starting_structure": "a measured one from the Crystallography Open Database", "before_relaxation": {"space_group": "P3_1", "cell": {"a": 6.215, "c": 15.534}, "sites": [["Ba", "3a", 0, 0.4363, 0], ["Cu", "3a", 0.0746, 0.4109, 0.7561], ["Cu", "3a", 0.4083, 0.075, 0.9097], ["Ge", "3a", 0, 0.286, 0.4991], ["S", "3a", 0.0379, 0.5199, 0.3892], ["S", "3a", 0.0931, 0.7626, 0.8316], ["S", "3a", 0.3298, 0.2375, 0.5051], ["S", "3a", 0.5166, 0.037, 0.2816]]}}, "measured": ["Measured at an unlisted temperature, in space group P3_1: a = 6.215 Å and c = 15.534 Å (Zeitschrift für Naturforschung B 34, 386, 1979; COD 7221250). The relaxed volume is 0.1% smaller. The relaxed crystal is more symmetric than the measured one: its cell's shape differs by strains of up to 0.5%, and its atoms are displaced by up to 0.12 Å."], "notes_on_the_results": {"notes": ["Relaxed BaCu₂GeS₄: space group P3_121, 24 atoms in the primitive cell, 21.63 Å³ per atom, 4.47 g/cm³", "The crystal began in space group P3_1 with 24 atoms in the primitive cell, and ended within 0.03 Å of this higher symmetry.", "Neighbours: Ba has 8 S at 3.16 to 3.25 Å. Cu has 4 S (2 at 2.33, 1 at 2.36 and 1 at 2.39 Å) [CuS₄, with angles of 96 to 130°]. Ge has 4 S at 2.24 Å [GeS₄ tetrahedron, angles 105 to 116°]. S1 has 1 Ge at 2.24 Å, 2 Cu at 2.33 and 2.39 Å and 2 Ba at 3.21 and 3.25 Å. S2 has 1 Ge at 2.24 Å, 2 Cu at 2.33 and 2.36 Å and 2 Ba at 3.16 and 3.19 Å. The shortest Ba–Cu distance is 3.44 Å and Cu–Ge 3.68 Å.", "DFT ends in this structure both from the starting structure and from a learned potential's guess.", "Formation energy: −0.968 eV per atom, from bcc Ba (space group Im-3m), fcc Cu (space group Fm-3m), Ge (space group Fd-3m) and orthorhombic S₈ (space group Fddd).", "Magnetism: no moments survive from a start with parallel spins.", "Band gap (r²SCAN): 1.46 eV, direct, at Γ."], "on_the_method": {"caveats": ["It was published in P3₁, but has P3₁21 within 0.1 Å."]}}, "run_times": {"this_calculation": ["The learned potential PET-MAD, first guess at the structure, which DFT may not use (24 atoms): 11 s on 4 vCPUs (Intel Xeon).", "r²SCAN single point, 2 runs (24 atoms, 32 k-points, spin-polarised): 11 to 16 s each on 16 vCPUs (AMD EPYC).", "r²SCAN single point (24 atoms, 72 k-points): 27 s on 4 vCPUs (AMD EPYC).", "r²SCAN relaxation, 2 runs (24 atoms): 9 s (12 k-points, 4 steps) and 16 s (32 k-points, 7 steps) on 16 vCPUs (AMD EPYC).", "r²SCAN single point with band energies, 2 runs (24 atoms, 36 k-points): 14 s (bands at 12 k-points) and 21 s (bands at 33 k-points) on 16 vCPUs (AMD EPYC).", "r²SCAN single point with band energies (24 atoms, 36 k-points, bands at 7 k-points): 26 s on 4 vCPUs (AMD EPYC).", "Together these used 27 vCPU-minutes."]}}